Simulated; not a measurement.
{"formula": "RbAuF4", "space_group": "I4/mcm", "property": "band gap", "method": {"name": "HSE06, without phonons or spin–orbit coupling, but for the values that name the coupling", "program": "dft", "known_error": "In our one test on a compound with trivalent Cu, Ag or Au, the mixed-valent AgO, HSE06's gap was a few tenths of an eV narrower than the measured one, though it often overstates other metals' gaps between d levels."}, "notes": ["If this gap lies between the filled and the empty d levels of Au, excitations within that shell can absorb light far below it.", "The change that spin–orbit coupling makes to the gap is from HSE06 made self-consistent with it.", "Coordinates of k are in the reciprocal axes of the conventional cell."], "values": {"band_gap_eV": 4.72, "gap_type": "indirect, but nearly direct", "valence_top_at": "zone-boundary point k = (0, 0, 1)", "conduction_bottom_at": "zone-boundary point k = (0.5, 0.5, 0)", "least_direct_gap_eV": 4.73, "least_direct_gap_at": "zone-boundary point k = (0.5, 0.5, 0)", "band_gap_with_spin_orbit_eV": 4.61, "gap_type_with_spin_orbit": "direct, or nearly so", "least_direct_gap_with_spin_orbit_eV": 4.61}, "structure": {"cell": {"a": 6.169, "c": 11.95}, "sites": [["Rb", "4a", 0, 0, 0.25], ["Au", "4d", 0, 0.5, 0], ["F", "16l", 0.1577, 0.6577, 0.1135]], "relaxed_in": "r²SCAN", "starting_structure": "a measured one from the Crystallography Open Database"}, "ground_state": {"method": "r²SCAN", "program": "dft", "energy_above_hull_meV_per_atom": 0, "band_gap_eV": 3.04, "band_gap_with_spin_orbit_eV": 2.9, "magnetic_order": "none"}, "notes_on_the_results": {"notes": ["In hindsight, the test on AgO probably shows no error of HSE06's."]}, "run_times": {"this_property": ["HSE06 single point with band energies (12 atoms, 3×3×3 k-mesh, bands at 5 k-points): 14 s on 16 vCPUs (AMD EPYC).", "HSE06 single point (12 atoms, 16 k-points): 7 s on 16 vCPUs (AMD EPYC).", "HSE06+SOC single point (12 atoms, 16 k-points): 32 s on 16 vCPUs (AMD EPYC).", "Together these used 14 vCPU-minutes."]}}